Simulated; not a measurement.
{"formula": "Cs3Hg2Cl2F5", "space_group": "I4/mmm", "property": "effective masses", "method": {"name": "r²SCAN+rVV10 without spin–orbit coupling or phonons, as the bare bands' conductivity masses, averaged over each edge's carriers at 300 K", "program": "The DFT code and BoltzTraP2 26.3.1", "known_error": "In our tests against HSE06 with spin–orbit coupling, r²SCAN's mean masses were 8% off for the electrons of 12 semiconductors and 13% off for the holes of nine, which were mostly too light."}, "notes": ["A carrier's mass is the harmonic mean over directions.", "The distance to the next band is the least at one k-point, among the states within 0.1 eV of the edge.", "Spin–orbit coupling on its heavy atoms can change the masses markedly.", "Values are capped at 50 mₑ. A heavier mass is only rough, and the interpolation's noise can make it far too light.", "Coordinates of k are in the reciprocal axes of the conventional cell.", "The remaining notes are on the crystal's structure and ground state.", "The gap of a halide in r²SCAN+rVV10 is typically 25 to 35% too narrow, by our tests."], "values": {"electron_mass_mₑ": 0.49, "electron_masses_by_direction_mₑ": {"in the ab plane": 0.53, "along c": 0.42}, "electron_density_of_states_mass_mₑ": 0.48, "effective_density_of_conduction_states_at_300_K_per_cm3": 8.4e+18, "conduction_bottom_at": "Γ", "distance_to_the_next_conduction_band_eV": 1.42, "hole_mass_mₑ": 2.7, "hole_masses_by_direction_mₑ": {"in the ab plane": 1.8, "along c": "over 50"}, "hole_density_of_states_mass_mₑ": 4.1, "effective_density_of_valence_states_at_300_K_per_cm3": 2.1e+20, "valence_top_at": "zone-boundary point k = (0.5, 0.5, 0)", "distance_to_the_next_valence_band_eV": 0.31}, "structure": {"cell": {"a": 4.745, "c": 24.564}, "sites": [["Cs", "2a", 0, 0, 0], ["Cs", "4e", 0, 0, 0.1648], ["Hg", "4e", 0, 0, 0.4094], ["Cl", "4e", 0, 0, 0.3069], ["F", "2b", 0, 0, 0.5], ["F", "8g", 0, 0.5, 0.0851]], "relaxed_in": "r²SCAN+rVV10", "starting_structure": "a calculated one from the Alexandria database"}, "ground_state": {"method": "r²SCAN+rVV10", "program": "dft", "energy_above_hull_meV_per_atom": 4, "magnetic_order": "none"}, "notes_on_the_results": {"notes": ["Holes, whose edge lies at the zone-boundary point k = (0.5, 0.5, 0): 1.84 mₑ in the ab plane and 310 along c, with a harmonic mean of 2.75. Their density-of-states mass, with all bands and valleys, is 4.15 mₑ. At the edge's own wavevector, the next band lies 0.31 eV lower. Among the states within 0.1 eV of the edge, that vertical distance is no smaller."]}, "run_times": {"this_property": ["r²SCAN+rVV10 single point with band energies, 3 runs (12 atoms, 49 k-points): from 12 s (bands at 3 k-points) to 18 s (bands at 30 k-points) on 4 vCPUs (Intel Xeon), summing to 46 s.", "r²SCAN+rVV10 single point with band energies, 4 runs (12 atoms, 49 k-points): from 15 s (bands at 257 k-points) to 40 s (bands at 320 k-points) on 16 vCPUs, summing to 89 s.", "BoltzTraP2, band interpolation and Boltzmann transport (12 atoms, 4 bands, 424 irreducible k-points): 14 s on 4 vCPUs (AMD EPYC).", "Together these used 28 vCPU-minutes."]}}